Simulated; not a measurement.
{"formula": "CaVNiAs2", "space_group": "I-4m2", "property": "magnetic ground state among collinear orders", "method": {"name": "r²SCAN", "program": "dft", "known_error": "On metals of V to Ni other than oxides and halides in our tests, it told rightly whether a magnet has a net moment or is an antiferromagnet in 82 of 96, made strong magnets' net moments 14% too large on average, and gave moments to 13 of 22 that have no magnetic order. Its competing phases and elements may have used any of our builds. Put on one zero, their energies agreed within 0.13 meV per atom in nine of ten, but about one magnetic run in fifty ended in another state."}, "notes": ["The moments are spins alone, and a site's is that within a sphere whose radius is about 0.4 of its atom's shortest bond.", "Plain r²SCAN's moments in the antiferromagnetic metals that we tested were about right where the measured ones are large, but 1 to 2 μB too high where those are about 2 μB or less. Plain r²SCAN also gives moments, small or large, to many metals that have no magnetic order."], "caution": "Some of these results are doubtful; see the notes after them.", "structure": {"cell": {"a": 3.93, "c": 11.902}, "sites": [["Ca", "2a", 0, 0, 0], ["V", "2c", 0, 0.5, 0.25], ["Ni", "2d", 0, 0.5, 0.75], ["As", "4e", 0, 0, 0.3661]], "relaxed_in": "r²SCAN", "starting_structure": "a calculated one from the Alexandria database"}, "values": {"magnetic_order": "antiferromagnetic", "kind_of_order_is_decided_in_this_method": true, "net_moment_μB_per_formula_unit": 0.0, "site_moments_μB": {"V": [1.5, -1.5], "Ni": [0.15, -0.15], "As": [0.06, -0.06]}, "list_of_orders": [{"order": "the ground state's order (spins opposed in none of the V–V pairs at 3.93 Å and all at 6.57 Å)", "energy_meV_per_magnetic_atom": -16.0}, {"order": "spins opposed in none of the V–V pairs at 3.93 Å and half at 6.57 Å", "energy_meV_per_magnetic_atom": -9.5}, {"order": "parallel spins", "energy_meV_per_magnetic_atom": 0}, {"order": "spins opposed in half of the V–V pairs at 3.93 Å and half at 6.57 Å", "energy_meV_per_magnetic_atom": 129}, {"order": "spins opposed in all of the V–V pairs at 3.93 Å and half at 6.57 Å (0.7 μB on V)", "energy_meV_per_magnetic_atom": 207}]}, "ground_state": {"method": "r²SCAN", "program": "dft", "energy_above_hull_meV_per_atom": 27}, "notes_on_the_results": {"notes": ["By their coarse meshes of k-points, the list's energies can be several meV off.", "Spins are parallel out to 5.56 Å, and opposed in all of the V–V pairs at 6.57 Å and in none at 7.86 Å. The spins form alternating (001) layers, 6.0 Å apart.", "This is the lowest state found from six collinear starts. The list's distances and energies, per V, are from rougher runs with fewer k-points, on the structure relaxed from parallel spins. With the full k-points, and relaxed only where that promised a gain, this state lies 16.6 meV per V below parallel spins. Relaxing this order promised next to no gain, so its structure is the one to which the parallel start relaxed. The list leaves out the state without moments, which lies at +256."]}}